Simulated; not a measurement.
{"formula": "Sr2MgPt2Sn3", "space_group": "Cm", "property": "Bader charges", "method": {"name": "r²SCAN, with Bader's analysis of the density", "program": "our DFT code", "known_error": "In our tests on over 100 crystals, our DFT code's and VASP's mean charges of an element differed by 0.01 e in the median, and by about 0.3 e at most, in perchlorates, where our DFT code's match a calculation with all the electrons."}, "notes": ["Sites are numbered by element in the order of the structure's list, and are given only where an element's atoms differ by 0.05 e or more.", "A Bader charge is not an oxidation state: in a salt it's usually smaller, and in an alloy it also counts how the atoms share the space.", "Our own script averages the atoms' charges, and gives any maximum of the density on a bond between two like atoms of a non-metal or metalloid to those atoms.", "Electrons between the atoms, as in an electride, count as an atom's unless the density has a maximum there.", "The values leave out spin–orbit coupling."], "values": {"mean_charges_e": {"Sr": 1.36, "Mg": 1.43, "Pt": -1.86, "Sn": -0.14}, "charges_of_unlike_sites_e": {"Pt1": -1.74, "Pt2": -1.99, "Sn1": -0.07, "Sn2": 0.04, "Sn3": -0.39}, "mean_basin_volumes_Å3": {"Sr": 19.9, "Mg": 8.6, "Pt": 31.4, "Sn": 28.5}}, "structure": {"cell": {"a": 11.552, "b": 4.448, "c": 7.654, "beta": 91.08}, "sites": [["Sr", "2a", 0, 0, 0], ["Sr", "2a", 0.1211, 0, 0.4959], ["Mg", "2a", 0.3892, 0, 0.3033], ["Pt", "2a", 0.2789, 0, 0.9876], ["Pt", "2a", 0.847, 0, 0.5009], ["Sn", "2a", 0.4131, 0, 0.6918], ["Sn", "2a", 0.7109, 0, 0.7961], ["Sn", "2a", 0.7157, 0, 0.1948]], "relaxed_in": "r²SCAN", "starting_structure": "a calculated one from the Open Quantum Materials Database"}, "ground_state": {"method": "r²SCAN", "program": "our DFT code", "energy_above_hull_meV_per_atom": 24, "magnetic_order": "none"}, "run_times": {"this_property": ["Our DFT code, r²SCAN single point with Bader charges (8 atoms, 540 k-points): 20 s on 16 vCPUs (AMD EPYC)."]}}